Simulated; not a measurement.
{"title": "Co-reactant's ligand exchange, on hydroxylated monoclinic HfO₂(-111), with 2.3 terminal OH and 2.3 bridging OH per nm²: first BCl₃ binds at O–H and loses Cl as HCl; and in this step H₂O replaces the grafted group's Cl with OH, releasing HCl", "sort": "co-reactant's ligand exchange", "process": "Steps of this sort occur in a co-reactant's half-cycle of atomic layer deposition. These molecules and this surface are one of many combinations that were calculated for comparison, and need not be a working process.", "equation": "O–BCl₂* + H₂O → O–BCl(OH)* + HCl", "notation": "A star marks what is bound to the surface. The atoms before a grafted atom count the surface's hydrogens that its ligands have taken, and it may be bonded to more.", "surface": "hydroxylated monoclinic HfO₂(-111), with 2.3 terminal OH and 2.3 bridging OH per nm², carrying the product of O–H* + BCl₃ → O–BCl₂* + HCl. As first prepared, its B atom was bonded to two O of the face's own", "molecules": ["BCl₃, boron trichloride", "H₂O, water", "HCl, hydrogen chloride"], "series": [{"series": "on several surfaces: first BCl₃ binds at X–H and loses Cl as HCl; and in this step H₂O replaces the grafted group's Cl with OH, releasing HCl", "what_changes": "the surface", "here": "hydroxylated monoclinic HfO₂(-111), with 2.3 terminal OH and 2.3 bridging OH per nm²"}, {"series": "on hydroxylated monoclinic HfO₂(-111), with 2.3 terminal OH and 2.3 bridging OH per nm²: first MCl₃ binds at O–H and loses Cl as HCl; and in this step H₂O replaces the grafted group's Cl with OH, releasing HCl", "what_changes": "the central atom M", "here": "B"}], "method": {"slab": "The slab was cut from the bulk crystal, with 3 trilayers, of which the lowest is held. Water was split on it, at places that were sought with the learned potential PET-MAD and ranked in r²SCAN+rVV10. Its back has the same ending, which is held too. The cell has r²SCAN+rVV10's own lattice constants. A terminal OH can lean over to bridge two Hf at almost no change of energy, so an adsorbate can move it. On the like face of ZrO₂ every OH is bridging. For this record DFT relaxed all but the 45 held atoms of the slab's 128 (Hf₃₆BH₁₁O₇₈Cl₂), in a periodic cell of 11.87 by 12.09 Å at 114° (1.31 nm²) that is 27.5 Å high. Any DFT that went into making the slab beforehand, as for its lattice constants, was done in our DFT code, another plane-wave PAW code.", "dft": "Plane-wave PAW DFT in VASP 6.6.1, with a cutoff of 500 eV, the Γ point alone, Gaussian smearing of 0.01 eV and a dipole correction. Each gas is one molecule in a box, at the same cutoff. The PAW datasets are VASP's B_GW, Cl_h, H_GW, Hf_sv_GW and O_GW_new, whose projectors are applied in real space on slabs. Structures were converged on r²SCAN+rVV10's own forces, to 0.03 eV/Å unless a doubt says otherwise, by our optimiser, in which a learned potential only chooses the next point. Each energy is then a single point from a fresh start, with its total moment held at a whole number. Where a closed shell on a slab had orbitals that polarise easily, or a narrow gap, a start with opposed moments was tried too, and a triplet if that won, if the gap was narrow or, in r²SCAN+rVV10, if one atom had filled and empty levels close together. A molecule with a small gap was tried at other total moments. Other methods began from r²SCAN+rVV10's moments, and on a slab kept an open shell's total. The lowest state is given, and that search can miss a lower one. The values in HSE06-D3(BJ), rev-vdW-DF2 and RPBE are such single points on r²SCAN+rVV10's structures, and not those methods' own minima or saddles. RPBE has no dispersion term, so can put a state that dispersion binds, as it does a large adsorbed molecule, far too high. Short launches in RPBE start each run, seed its spins, and print the charges of r²SCAN+rVV10's orbitals, which they then hold still. Their energies and forces, of which VASP can warn, aren't used.", "search": "Paths were searched with the potential PET-MAD (PET-MAD-S 1.6, learned from r²SCAN without spin), with D3(BJ) added. From 6 choices of reacting atoms it relaxed 236 poses with the bonds half made, tried to climb from 35 of them to saddles, and drove the bonds from 20 other starts, and found 15 paths, repeats included. The choices were of these sorts: at the grafted B, with the molecule's hydrogen going straight to the Cl; at the grafted B, with the molecule's proton passed on by an OH bonded to two Hf; at the grafted B, with the molecule's proton passed on by an OH bonded to one Hf. A second learned potential made 147 further searches for saddles and relaxed 200 poses of the adsorbed gas. 6 of the lowest paths were then tried in DFT. The record gives one that runs downhill from the gas if there is one, and otherwise the lowest, preferring those without side reactions. Each saddle has a negative curvature in DFT, and was followed down on both sides. A lower path, or another reaction altogether, may exist. Any barrier between the gas and the path's start wasn't searched for in DFT.", "zero_point_terms": "They are harmonic, from the vibrations of 11 atoms at and around the reacting bonds, with all the others held. Each is for r²SCAN+rVV10's own states, and needn't suit a method whose value is between others. DFT's are from central differences of 0.03 Å, which soften the turning of an X–H, so that a free H₂'s or HF's reads up to about 200i cm⁻¹. "}, "known_errors": ["This sort of step missed our check against measurements. Against 4 measured apparent activation energies, of silanes with silica's OH and of water with Al–CH₃, with zero-point terms added, r²SCAN+rVV10 was off by 0.27 eV on average (31% of their mean size), and too low in 2. On the same structures the error was 0.26 eV (30%) in HSE06-D3(BJ), 0.28 eV (33%) in rev-vdW-DF2, 0.48 eV (56%) in RPBE. Of 5 differences over 0.3 eV between those cases, r²SCAN+rVV10 had the right sign in 3, and was off by 0.45 eV (55%) on average. One reference was measured in supercritical CO₂, and one is our slope through two measured rates. No barrier of a metal precursor, or on a nitride, was checked. As a rough test of energies, one molecule's ligand exchanges in r²SCAN+rVV10 released this share of a whole cycle's measured heat, which includes the film's condensation: 72% for Al₂O₃. These checks, and any counts of repeated searches, are from calculations in our DFT code, another code. On our DFT code's structures for 81 cases, VASP's barriers and energies differed from that code's by a mean 0.016 eV in r²SCAN+rVV10 (1.4% of their mean size), by 0.009 eV or less in HSE06-D3(BJ) and RPBE (under 1%), and by 0.031 eV in rev-vdW-DF2 (3%). In the 38 quickest of 64 cases that were repeated whole, r²SCAN+rVV10's values differed by a median 0.013 eV (1%). But three of those searches ended with another path or site, and had values up to fourfold, or 1.5 eV, apart.", "In 97 random steps of this kind, searched with one potential, a second search with twice the tries found a path more than 0.1 eV lower, or one with no barrier, in 16, where barriers averaged 0.9 eV. Three slower ones hadn't ended, and neither search can find a mechanism that wasn't among its routes.", "In our DFT code, a finer k-mesh moved barriers and reaction energies by under 0.01 eV on average (under 1%), and by 0.17 eV at most.", "Energies are electronic ones, extrapolated to no smearing, with no zero-point, thermal or entropy terms and no spin–orbit coupling. They hold for this slab and coverage, and the slab's size wasn't varied for this case."], "doubts": ["Some of these results are doubtful; see the notes after them."], "reacting_bonds": {"site_and_mechanism": "at the grafted B, with the molecule's hydrogen going straight to the Cl", "bonds_to_form": ["H130–Cl127", "B126–O129"], "bonds_to_break": ["O129–H130"], "bonds_free_to_break_or_stay": ["Hf107–Cl127", "B126–Cl127"]}, "outcome": "Two saddles were found on the path.", "values": [{"quantity": "barrier", "definition": "The energy of saddle 1 less that of the adsorbed complex. It's the path's largest rise from a minimum to a later saddle. The path itself starts 0.13 eV above the latter, and no barrier between those two was calculated.", "eV": {"r²SCAN+rVV10": 1.69, "HSE06-D3(BJ)": 1.59, "rev-vdW-DF2": 1.58, "RPBE": 1.22}, "agreement": "The slab's 3 methods with dispersion span 0.11 eV, or 7% of r²SCAN+rVV10's value.", "zero_point_term_to_add_eV": {"r²SCAN+rVV10": -0.04}}, {"quantity": "saddle's energy from the gas", "definition": "The energy of saddle 1 less that of the reactants apart. It's negative where the saddle lies below the gas's level.", "eV": {"r²SCAN+rVV10": 0.39, "HSE06-D3(BJ)": 0.38, "rev-vdW-DF2": 0.43, "RPBE": 0.57}, "agreement": "The slab's 3 methods with dispersion agree on the sign, and span 0.05 eV, or 13% of r²SCAN+rVV10's value. RPBE, without dispersion, has the same sign as r²SCAN+rVV10.", "zero_point_term_to_add_eV": {"r²SCAN+rVV10": 0.08}}, {"quantity": "reverse barrier, with further reactions", "definition": "The energy of saddle 1 less that of the path's end. It's the largest such rise on the way back from the path's end. It isn't that of the equation as written, since other bonds have changed too (in the path's end, B126–Cl128 parted).", "eV": {"r²SCAN+rVV10": 0.65, "HSE06-D3(BJ)": 0.65, "rev-vdW-DF2": 0.62, "RPBE": 0.61}, "agreement": "The slab's 3 methods with dispersion span 0.03 eV, or 5% of r²SCAN+rVV10's value.", "zero_point_term_to_add_eV": {"r²SCAN+rVV10": 0.03}}, {"quantity": "adsorption energy", "definition": "The energy of the adsorbed complex less that of the reactants apart. It's negative where the gas binds, before it reacts. Only places near the reacting sites were searched.", "eV": {"r²SCAN+rVV10": -1.3, "HSE06-D3(BJ)": -1.21, "rev-vdW-DF2": -1.15, "RPBE": -0.65}, "agreement": "The slab's 3 methods with dispersion agree on the sign, and span 0.15 eV, or 12% of r²SCAN+rVV10's value. RPBE, without dispersion, has the same sign as r²SCAN+rVV10.", "zero_point_term_to_add_eV": {"r²SCAN+rVV10": 0.12}}, {"quantity": "reaction energy, with further reactions", "definition": "The energy of the products apart less that of the reactants apart. It's negative where the step releases energy. The surface after was relaxed from this path's end, and may not be in its lowest form. It isn't that of the equation as written, since other bonds have changed too (in the surface after the step, B126–Cl128 parted).", "eV": {"r²SCAN+rVV10": 0.32, "HSE06-D3(BJ)": 0.28, "rev-vdW-DF2": 0.3, "RPBE": -0.09}, "agreement": "The slab's 3 methods with dispersion agree on the sign, and span 0.04 eV, or 12% of r²SCAN+rVV10's value. RPBE, without dispersion, has the opposite sign to r²SCAN+rVV10.", "zero_point_term_to_add_eV": {"r²SCAN+rVV10": -0.01}}, {"quantity": "reaction energy to the lowest product found", "definition": "The same equation's energy, to the lowest product of a separate search over sites and conformers, which a learned potential proposed and DFT relaxed. No path to that product was calculated. This case's series take this value. Its route or site, before it relaxed: at the grafted B, with the molecule's proton passed on by an OH bonded to one Hf. In it Hf100 is bonded to O79, O103, O94, O112, O109, O88 and O129; O123 is bonded to H130, Hf99 and Hf108; B126 is bonded to O121, O129, O109 and Cl127; O129 is bonded to H131, B126 and Hf100; H130 is bonded to O123.", "eV": {"r²SCAN+rVV10": -0.28, "HSE06-D3(BJ)": -0.18, "rev-vdW-DF2": -0.24, "RPBE": -0.25}, "agreement": "The slab's 3 methods with dispersion agree on the sign, and span 0.10 eV, or 36% of r²SCAN+rVV10's value. RPBE, without dispersion, has the same sign as r²SCAN+rVV10."}, {"quantity": "reaction energy before anything leaves, with further reactions", "definition": "The energy of the path's end less that of the reactants apart. It isn't that of the equation as written, since other bonds have changed too (in the path's end, B126–Cl128 parted).", "eV": {"r²SCAN+rVV10": -0.26, "HSE06-D3(BJ)": -0.27, "rev-vdW-DF2": -0.19, "RPBE": -0.04}, "agreement": "The slab's 3 methods with dispersion agree on the sign, and span 0.08 eV, or 31% of r²SCAN+rVV10's value. RPBE, without dispersion, has the same sign as r²SCAN+rVV10.", "zero_point_term_to_add_eV": {"r²SCAN+rVV10": 0.05}}, {"quantity": "desorption energy of what leaves, with further reactions", "definition": "The energy of the products apart less that of the path's end. It includes the surface's relaxation afterwards, and no barrier to it was searched for. It isn't that of the equation as written, since other bonds have changed too (in the surface after the step, B126–Cl128 parted; in the path's end, B126–Cl128 parted).", "eV": {"r²SCAN+rVV10": 0.59, "HSE06-D3(BJ)": 0.55, "rev-vdW-DF2": 0.49, "RPBE": -0.04}, "agreement": "The slab's 3 methods with dispersion agree on the sign, and span 0.10 eV, or 17% of r²SCAN+rVV10's value. RPBE, without dispersion, has the opposite sign to r²SCAN+rVV10.", "zero_point_term_to_add_eV": {"r²SCAN+rVV10": -0.06}}], "rate_constants": {"about": "log₁₀ of rates in s⁻¹ over one saddle at one site, by harmonic transition-state theory. Each takes its method's energies, and r²SCAN+rVV10's quantum vibrations of the atoms that the zero-point terms cover, with those under 50 cm⁻¹ raised to that. The spread is that of the methods with dispersion. It isn't the whole error, since tunnelling, other paths, anharmonic motion and the other atoms' entropy are left out. None is given where a barrier is too low for the theory, or from a molecule that the method binds by under 3kT. They haven't been checked against measurements, and aren't rates of growth or etching.", "tables": [{"of": "From the gas over saddle 1. It's for a free site and an ideal gas at 1 Torr, and holds while adsorbed molecules mostly desorb again. None is given where they would mostly fill the site.", "rates": [{"celsius": 300, "log10_per_second": {"r²SCAN+rVV10": -1.1, "HSE06-D3(BJ)": -1.0, "rev-vdW-DF2": -1.4, "RPBE": -2.7}, "spread_in_decades": 0.4}, {"celsius": 400, "log10_per_second": {"r²SCAN+rVV10": -0.4, "HSE06-D3(BJ)": -0.4, "rev-vdW-DF2": -0.7, "RPBE": -1.8}, "spread_in_decades": 0.3}]}, {"of": "From the adsorbed complex over saddle 1. The molecule can desorb instead, so this doesn't rank gases by how readily they react.", "rates": [{"celsius": 100, "log10_per_second": {"r²SCAN+rVV10": -9.0, "HSE06-D3(BJ)": -7.6, "rev-vdW-DF2": -7.5, "RPBE": -2.7}, "spread_in_decades": 1.5}, {"celsius": 200, "log10_per_second": {"r²SCAN+rVV10": -4.2, "HSE06-D3(BJ)": -3.1, "rev-vdW-DF2": -3.0, "RPBE": 0.8}, "spread_in_decades": 1.2}, {"celsius": 300, "log10_per_second": {"r²SCAN+rVV10": -1.0, "HSE06-D3(BJ)": -0.1, "rev-vdW-DF2": -0.1, "RPBE": 3.1}, "spread_in_decades": 0.9}, {"celsius": 400, "log10_per_second": {"r²SCAN+rVV10": 1.2, "HSE06-D3(BJ)": 2.0, "rev-vdW-DF2": 2.0, "RPBE": 4.7}, "spread_in_decades": 0.8}]}]}, "notes": ["HSE06-D3(BJ)'s exact exchange is on VASP's coarser grid (PRECFOCK = Fast). "], "states": {"about": "All of these are r²SCAN+rVV10's, unless a key names another method. An atom's number is its place in the cell, and a bonded neighbour is any atom within about 1.3 times the sum of the covalent radii, which at a saddle can be a mere contact. Energies count from the surface before the step, with any arriving gas far away. An imaginary wavenumber is from DFT's curvature along a direction that the optimiser's model gave, so its size is roughly a lower limit. Stiff vibrations are the harmonic ones above 1300 cm⁻¹, of the atoms around the reacting bonds alone. A slab's gap and edges are those of the whole thin slab at its k-points, surface states and underside included, so they aren't the material's own. Where a molecule has no bound empty level, its LUMO is a state of its box. The dipole is the whole cell's, and is positive where its positive end is on top. Bader's charges are from VASP's smooth valence density, in basins that critic2 found, and in tests lay up to 0.23 e from those of our DFT code (about 6% of Si's, and 10% of H's). ", "in_order": [{"state": "the surface before the step", "is": "a minimum", "lengths_Å": {"Hf107–Cl127": 2.62, "B126–Cl127": 2.09}, "bonded_neighbours_Å": {"Hf107": "O83 2.05, O96 2.05, O114 2.15, O116 2.17, O85 2.18, O109 2.27, Cl127 2.62", "B126": "O121 1.36, O109 1.45, Cl128 1.90, Cl127 2.09, Hf97 2.62", "Cl127": "B126 2.09, Hf107 2.62"}, "bader_charges_e": {"Hf107": 2.65, "B126": 2.21, "Cl127": -0.66}, "gap_eV": {"r²SCAN+rVV10": 4.85, "HSE06-D3(BJ)": 5.95}, "band_edges_from_the_vacuum_eV": {"r²SCAN+rVV10": {"highest_filled": -7.31, "lowest_empty": -2.46}, "HSE06-D3(BJ)": {"highest_filled": -8.05, "lowest_empty": -2.1}}, "dipole_e_Å": -0.2}, {"state": "the arriving gas", "is": "a molecule of H₂O", "lengths_Å": {"O129–H130": 0.96}, "stiff_vibrations_per_cm": [1629, 3778, 3882], "bonded_neighbours_Å": {"O129": "H130 0.96, H131 0.96", "H130": "O129 0.96"}, "bader_charges_e": {"O129": -1.25, "H130": 0.62}, "homo_lumo_gap_eV": {"r²SCAN+rVV10": 7.19, "HSE06-D3(BJ)": 7.95}}, {"state": "the adsorbed complex", "is": "a minimum off the path, the lowest that was found with the gas whole, which may lie at another site", "energy_eV": -1.3, "lengths_Å": {"O129–H130": 0.97, "O129–Hf101": 2.32, "H130–Hf101": 2.74}, "stiff_vibrations_per_cm": [1648, 3478, 3705], "bonded_neighbours_Å": {"Hf101": "O111 2.03, O80 2.03, O113 2.13, O95 2.14, O105 2.15, O89 2.26, O129 2.32", "O129": "H130 0.97, H131 0.98, Hf101 2.32", "H130": "O129 0.97"}, "bader_charges_e": {"Hf101": 2.65, "O129": -1.32, "H130": 0.67, "sum over the atoms from the gas": 0.04}, "gap_eV": {"r²SCAN+rVV10": 4.84, "HSE06-D3(BJ)": 5.93}, "dipole_e_Å": -0.08, "other_bonds_since_the_reactants": "Hf101–O129 formed"}, {"state": "the path's start", "is": "a minimum", "energy_eV": -1.17, "lengths_Å": {"H130–Cl127": 4.26, "B126–O129": 4.14, "O129–H130": 0.97, "Hf107–Cl127": 2.66, "B126–Cl127": 2.01}, "other_bonds_since_the_reactants": "Hf101–O129 formed, and Hf106–O122 parted"}, {"state": "saddle 1", "is": "a saddle", "energy_eV": 0.39, "lengths_Å": {"H130–Cl127": 2.13, "B126–O129": 2.45, "O129–H130": 0.97, "Hf107–Cl127": 2.49, "B126–Cl127": 3.45}, "angles_deg": {"O129–H130–Cl127": 150, "Hf107–Cl127–H130": 121, "B126–Cl127–H130": 53, "H130–O129–B126": 98, "Cl127–B126–O129": 58}, "stiff_vibrations_per_cm": [1330, 1616, 3585, 3820], "bonded_neighbours_Å": {"Hf107": "O96 2.00, O83 2.14, O116 2.15, O114 2.17, O85 2.21, O109 2.28, Cl127 2.49", "B126": "O121 1.33, O109 1.40, Cl128 1.83", "Cl127": "Hf107 2.49", "O129": "H131 0.96, H130 0.97", "H130": "O129 0.97"}, "bader_charges_e": {"Hf107": 2.65, "B126": 2.26, "Cl127": -0.69, "O129": -1.28, "H130": 0.67}, "gap_eV": {"r²SCAN+rVV10": 4.3, "HSE06-D3(BJ)": 5.31}, "dipole_e_Å": -0.43, "other_bonds_since_the_reactants": "Hf106–O122 parted"}, {"state": "intermediate 1", "is": "a minimum", "energy_eV": -0.28, "lengths_Å": {"H130–Cl127": 1.72, "B126–O129": 1.53, "O129–H130": 1.07, "Hf107–Cl127": 2.67, "B126–Cl127": 3.55}, "other_bonds_since_the_reactants": "Hf100–O109 and Hf106–O122 parted"}, {"state": "saddle 2", "is": "a saddle", "energy_eV": -0.18, "lengths_Å": {"H130–Cl127": 1.54, "B126–O129": 1.44, "O129–H130": 1.2, "Hf107–Cl127": 2.8, "B126–Cl127": 3.44}, "angles_deg": {"O129–H130–Cl127": 171, "Hf107–Cl127–H130": 92, "B126–Cl127–H130": 28, "H130–O129–B126": 112, "Cl127–B126–O129": 49}, "stiff_vibrations_per_cm": [1322, 1385, 1425, 3787], "bonded_neighbours_Å": {"Hf107": "O96 2.00, O83 2.08, O109 2.12, O116 2.14, O114 2.15, O85 2.21, Cl127 2.80", "B126": "O121 1.34, O109 1.39, O129 1.44, Hf97 2.60", "Cl127": "H130 1.54, Hf107 2.80", "O129": "H131 0.96, H130 1.20, B126 1.44", "H130": "O129 1.20, Cl127 1.54"}, "bader_charges_e": {"Hf107": 2.67, "B126": 2.36, "Cl127": -0.62, "O129": -1.38, "H130": 0.57}, "gap_eV": {"r²SCAN+rVV10": 4.6, "HSE06-D3(BJ)": 5.61}, "dipole_e_Å": -0.04, "other_bonds_since_the_reactants": "Hf100–O109, Hf106–O122 and B126–Cl128 parted"}, {"state": "the path's end", "is": "a minimum", "energy_eV": -0.26, "lengths_Å": {"H130–Cl127": 1.33, "B126–O129": 1.38, "O129–H130": 1.65, "Hf107–Cl127": 3.1, "B126–Cl127": 3.58}, "stiff_vibrations_per_cm": [1402, 2293, 3823], "bonded_neighbours_Å": {"Hf107": "O96 2.00, O83 2.06, O109 2.09, O116 2.13, O114 2.15, O85 2.18, Cl127 3.10", "B126": "O121 1.34, O129 1.38, O109 1.40, Hf97 2.59", "Cl127": "H130 1.33, Hf107 3.10", "O129": "H131 0.96, B126 1.38", "H130": "Cl127 1.33"}, "bader_charges_e": {"Hf107": 2.67, "B126": 2.39, "Cl127": -0.45, "O129": -1.45, "H130": 0.44}, "gap_eV": {"r²SCAN+rVV10": 4.45, "HSE06-D3(BJ)": 5.44}, "dipole_e_Å": -0.08, "other_bonds_since_the_reactants": "Hf100–O109, Hf106–O122 and B126–Cl128 parted"}, {"state": "the surface after the step", "is": "a minimum", "lengths_Å": {"B126–O129": 1.35}, "stiff_vibrations_per_cm": [1439, 3827], "bonded_neighbours_Å": {"Hf107": "O96 2.00, O83 2.04, O109 2.07, O116 2.12, O85 2.15, O114 2.16", "B126": "O129 1.35, O121 1.36, O109 1.41, Hf97 2.60", "O129": "H131 0.96, B126 1.35"}, "bader_charges_e": {"Hf107": 2.66, "B126": 2.38, "O129": -1.43}, "gap_eV": {"r²SCAN+rVV10": 4.35, "HSE06-D3(BJ)": 5.33}, "band_edges_from_the_vacuum_eV": {"r²SCAN+rVV10": {"highest_filled": -6.89, "lowest_empty": -2.54}, "HSE06-D3(BJ)": {"highest_filled": -7.51, "lowest_empty": -2.19}}, "dipole_e_Å": -0.23, "other_bonds_since_the_reactants": "Hf100–O109, Hf106–O122 and B126–Cl128 parted"}, {"state": "the leaving gas", "is": "a molecule of HCl", "lengths_Å": {"H130–Cl127": 1.28}, "stiff_vibrations_per_cm": [2973], "bonded_neighbours_Å": {"Cl127": "H130 1.28", "H130": "Cl127 1.28"}, "bader_charges_e": {"Cl127": -0.28, "H130": 0.28}, "homo_lumo_gap_eV": {"r²SCAN+rVV10": 7.8, "HSE06-D3(BJ)": 8.31}}]}, "structures": {"about": "Positions in Å of the reacting groups and the atoms that hold them, with the vacuum along +z. The slab is periodic in its plane, so two bonded atoms may be printed a cell apart. The minima and saddles are r²SCAN+rVV10's.", "the path's start": "O83 0.33 9.89 13.63; O85 -2.35 10.90 13.93; O96 0.65 12.47 14.74; Hf97 -3.69 9.34 14.65; Hf101 5.11 10.57 14.91; Hf107 -0.58 10.95 15.15; O109 -1.58 8.93 15.45; O114 -1.67 12.80 15.52; O116 1.15 10.09 16.06; O121 -3.57 8.99 16.69; B126 -2.19 8.91 16.77; Cl127 -1.48 10.58 17.63; Cl128 -1.46 7.38 17.64; O129 -5.97 10.58 17.09; H130 -5.61 11.48 17.20; H131 -5.19 9.99 17.18", "saddle 1": "O83 0.30 9.83 13.67; O85 -2.38 10.86 13.98; O96 0.65 12.46 14.73; Hf97 -3.69 9.33 14.72; Hf101 5.11 10.57 14.81; Hf107 -0.58 10.97 15.25; O109 -1.62 8.99 15.71; O114 -1.70 12.82 15.45; O116 1.20 10.06 16.04; O121 -3.66 8.59 16.71; B126 -2.34 8.47 16.80; Cl127 -0.74 11.39 17.71; Cl128 -1.38 7.14 17.60; O129 -2.54 9.40 19.06; H130 -1.92 10.15 18.95; H131 -3.41 9.79 18.92", "saddle 2": "O83 0.27 9.85 13.67; O85 -2.39 10.88 13.91; O96 0.65 12.50 14.74; Hf97 -3.70 9.35 14.75; Hf101 5.10 10.56 14.80; Hf107 -0.58 10.99 15.19; O109 -1.85 9.50 15.98; O114 -1.71 12.81 15.47; O116 1.15 10.06 16.05; O121 -3.83 8.63 16.77; B126 -2.59 9.03 17.07; Cl127 -0.53 11.66 17.91; Cl128 -1.12 7.08 17.40; O129 -2.26 9.59 18.36; H130 -1.51 10.53 18.27; H131 -3.03 9.71 18.94", "the path's end": "O83 0.25 9.83 13.67; O85 -2.38 10.88 13.89; O96 0.64 12.49 14.75; Hf97 -3.71 9.36 14.77; Hf101 5.10 10.56 14.80; Hf107 -0.60 10.98 15.15; O109 -2.00 9.79 16.13; O114 -1.70 12.80 15.49; O116 1.10 10.06 16.05; O121 -3.90 8.69 16.78; B126 -2.77 9.30 17.19; Cl127 -0.37 11.77 18.13; Cl128 -0.99 7.17 17.33; O129 -2.46 9.72 18.47; H130 -1.31 10.89 18.46; H131 -3.05 9.37 19.14"}, "notes_on_the_results": {"doubts": ["The search met a form of the surface 0.15 eV below the one that it began from, and energies count from the lower. A state that doesn't share that form may be too high by about as much.", "By the path's end, B126–Cl128 parted too. The equation doesn't show that, and the energies include it.", "In the adsorbed complex, from which the barrier counts, the gas is bonded to Hf101 and not to the reacting site. It binds there by 1.30 eV in r²SCAN+rVV10, so much of that value may be its release, and not the reaction's own barrier."]}, "run_times": ["search for the lowest product with the learned potential PET-MAD and D3(BJ), 2 runs (130 to 131 atoms): 484 to 531 s each on 16 vCPUs (AMD EPYC).", "first guesses at the step's saddles with the learned potential PET-MAD and D3(BJ), 2 runs (130 to 131 atoms): 516 to 574 s each on 16 vCPUs (AMD EPYC, Intel Xeon).", "relaxations with a learned potential, and not DFT, 3 runs (128 to 131 atoms): 36 to 53 s each on one shared H100.", "checks of the proposed structures with the learned potential PET-MAD and D3(BJ), 3 runs (130 to 131 atoms): 46 to 382 s each on 8 vCPUs (AMD EPYC, Intel Xeon).", "r²SCAN+rVV10 relaxation in VASP, with the learned potential PET-MAD choosing the steps, 15 runs (126 to 131 atoms): 506 to 6,317 s each on 32 vCPUs (AMD EPYC, Intel Xeon).", "r²SCAN+rVV10 single point in VASP, after a rough start in RPBE, 20 runs (126 to 131 atoms): 366 to 1,813 s each on 32 vCPUs (AMD EPYC, Intel Xeon).", "r²SCAN+rVV10 relaxation of a molecule in VASP, with the learned potential PET-MAD choosing the steps, 3 runs (2 to 4 atoms): 80 to 182 s each on 8 vCPUs (AMD EPYC, Intel Xeon).", "r²SCAN+rVV10 single point of a molecule in VASP, after a rough start in RPBE, 3 runs (2 to 4 atoms): 86 to 108 s each on 8 vCPUs (AMD EPYC, Intel Xeon).", "search for the step's paths with the learned potential PET-MAD and D3(BJ) (131 atoms): 9,992 s on 16 vCPUs (AMD EPYC).", "searches for saddles and their ends with a learned potential, and not DFT, 3 runs (131 atoms): 22 to 676 s each on one shared H100.", "turning groups about their bonds, with no energies: 2 s on 4 vCPUs (AMD EPYC).", "r²SCAN+rVV10 search for saddles and their ends in VASP, with the learned potential PET-MAD choosing the steps (131 atoms): 10,266 s on 32 vCPUs (AMD EPYC).", "relaxations with the learned potential PET-MAD and D3(BJ) (129 atoms): 136 s on 16 vCPUs (AMD EPYC).", "rev-vdW-DF2 single point in VASP, after a rough start in RPBE, 7 runs (128 to 131 atoms): 379 to 1,061 s each on 16 vCPUs (AMD EPYC, Intel Xeon).", "RPBE single point in VASP, after a rough start in RPBE, 7 runs (128 to 131 atoms): 252 to 948 s each on 16 vCPUs (AMD EPYC, Intel Xeon).", "HSE06-D3(BJ) single point in VASP, after a rough start in RPBE, 7 runs (128 to 131 atoms): 1,044 to 2,935 s each on 32 vCPUs (AMD EPYC, Intel Xeon).", "rev-vdW-DF2 single point of a molecule in VASP, after a rough start in RPBE, 2 runs (2 to 3 atoms): 26 to 31 s each on 8 vCPUs (AMD EPYC).", "RPBE single point of a molecule in VASP, after a rough start in RPBE, 2 runs (2 to 3 atoms): 14 to 17 s each on 8 vCPUs (AMD EPYC).", "HSE06-D3(BJ) single point of a molecule in VASP, after a rough start in RPBE, 2 runs (2 to 3 atoms): 25 to 28 s each on 8 vCPUs (AMD EPYC).", "r²SCAN+rVV10 force constants by finite differences in VASP, 6 runs (128 to 131 atoms): 6,106 to 14,721 s each on 32 vCPUs (AMD EPYC, Intel Xeon).", "r²SCAN+rVV10 force constants by finite differences in VASP, 2 runs (2 to 3 atoms): 295 to 363 s each on 8 vCPUs (AMD EPYC)."]}